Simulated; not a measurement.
{"formula": "Sr2PtRuO6", "space_group": "C2/m", "property": "electric field gradients and quadrupole couplings", "method": {"name": "r²SCAN", "program": "dft", "known_error": "In our tests on 74 crystals, none a known magnet or with a U, 83 quadrupole couplings lay typically 10% from the measured ones, but small ones can be far off, and in four salts with nearly degenerate d orbitals Fe's Mössbauer splittings were mostly 1.6 to 3 times too large."}, "notes": ["The gradients are for atoms at rest. Vzz is the tensor's principal value of largest size. A coupling is the size of eQVzz/h, for the isotope's tabulated quadrupole moment Q (Stone, IAEA, INDC(NDS)-0833, 2021). A site's number counts its element's sites in the structure's order.", "Spin–orbit coupling is left out, which can move the gradients at and beside Pt. In our tests it moved some heavy elements' by next to nothing, and Bi's in Bi₂Se₃ by over half.", "The gradients are those of the magnetic state, whose order, uneven filling of the orbitals or slight distortion can give a site a gradient or an asymmetry that the structure's symmetry forbids. Where it makes a site's atoms differ, the largest is given. An NQR line leaves out the hyperfine field of that order, which would split it.", "The remaining notes are on the crystal's structure and ground state.", "Without a U, r²SCAN can turn an insulating oxide or halide with moments into a metal.", "The magnetic orders were compared without spin–orbit coupling, which is strong on Ru, and can change which is lowest.", "r²SCAN can give a metal moments that are too large, or that the real one lacks, and can choose the wrong order."], "caution": "Some of these results are doubtful; see the notes after them.", "structure": {"cell": {"a": 9.693, "b": 5.537, "c": 5.686, "beta": 125.62}, "sites": [["Sr", "4i", 0.2511, 0, 0.7448], ["Pt", "2a", 0, 0, 0], ["Ru", "2d", 0, 0.5, 0.5], ["O", "4i", 0.2536, 0, 0.1728], ["O", "8j", 0.0467, 0.2505, 0.3035]], "relaxed_in": "r²SCAN", "starting_structure": "a calculated one from the Alexandria database"}, "values": {"sites": {"Sr": {"Vzz_1e21_V_per_m2": -5.49, "asymmetry": 0.6, "isotope": "87Sr", "quadrupole_coupling_size_MHz": 40.5, "highest_NQR_line_MHz": 6.54}, "Pt": {"Vzz_1e21_V_per_m2": null}, "Ru": {"Vzz_1e21_V_per_m2": 9.35, "asymmetry": 0.52, "isotope": "101Ru", "quadrupole_coupling_size_MHz": 104, "highest_NQR_line_MHz": 29.8}, "O1": {"Vzz_1e21_V_per_m2": 13.8, "asymmetry": 0.01, "Vzz_axis": "towards a neighbouring Pt", "isotope": "17O", "quadrupole_coupling_size_MHz": 8.56, "highest_NQR_line_MHz": 2.57}, "O2": {"Vzz_1e21_V_per_m2": 14.3, "asymmetry": 0.1, "Vzz_axis": "towards a neighbouring Pt", "isotope": "17O", "quadrupole_coupling_size_MHz": 8.87, "highest_NQR_line_MHz": 2.66}}}, "ground_state": {"method": "r²SCAN", "program": "dft", "energy_above_hull_meV_per_atom": 76, "magnetic_order": "antiferromagnetic"}, "notes_on_the_results": {"notes": ["In 10²¹ V/m², Vzz comes out as −1.7 (asymmetry 0.73) at Pt. That isn't given as a value, since it's what is left of large parts that cancel, on which our codes have disagreed.", "By Löwdin's projections, O1's p orbital along the axis of Vzz holds 1.44 electrons, and the two across it 1.74 each on average; O2's p orbital along the axis of Vzz holds 1.43 electrons, and the two across it 1.75 each on average. These counts move charge from anions to cations, so they compare only between sites with like neighbours, and to about 0.03 electron. In our tests such counts followed large changes of a gradient, but not always those of about 10%.", "At Sr and Ru, a coarser mesh of k-points may change the gradient by up to a quarter, or by 0.04 × 10²¹ V/m² where it is small."]}, "run_times": {"this_property": ["r²SCAN single point with electric field gradients, 2 runs (20 atoms, spin-polarised): 76 s (768 k-points) and 88 s (375 k-points) on 16 vCPUs.", "r²SCAN single point (20 atoms, 400 k-points, spin-polarised): 93 s on 16 vCPUs (Intel Xeon).", "Together these used 69 vCPU-minutes."]}}